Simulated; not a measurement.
{"step": "Al(N(CH3)2)3* → Al(N(CH3)2)2* + N(CH3)2*", "covered_by": "Al*, 24 in the cell, or 14.9 a nm²", "face": "RuAl(100)", "about": "Part of a network of reactions for the thermal atomic layer deposition of RuAl on itself. The slab was cut from the crystal at rev-vdW-DF2's lattice (a = 2.993 Å), and is 8.8 Å thick, with its lowest 57% of atoms held and Al outermost. In rev-vdW-DF2 it had the lowest surface energy of 8 endings of 5 low-index faces that aren't polar, each in its smallest cell, at chemical potentials midway between those of the film's equilibria with its two neighbouring solids. In rev-vdW-DF2's tests of this slab with Cl, CO and an adatom, a finer k-mesh than the energies' moved an energy of adsorption by up to 0.02 eV (0.9%), a wider cell (where the site was the same) by 0.02 eV (0.9%), and more held layers by 0.02 eV (1.2%), where the percentages are of those energies' mean size.", "method": "Plane-wave PAW DFT in our DFT code. rev-vdW-DF2 made the structures and vibrations, from starts that learned potentials proposed, and r²SCAN+rVV10, optB88-vdW and RPBE are single points on those structures. optB88-vdW is close kin to rev-vdW-DF2, so their agreement shows little. RPBE has no dispersion, so it binds large fragments too weakly, to the slab and to each other. A star marks what is adsorbed. Energies are electronic, with no zero-point energy unless they say so. PET-MAD ran with D3 dispersion. The slab is Al72Ru54, with its lowest 72 atoms held, in a cell of 1.61 nm² by 30 Å, with a dipole correction. Its k-mesh is 2×2 shifted for structures and 3×3 for energies, which are extrapolated from a Gaussian smearing of 0.2 eV. Each energy had a search for lower electronic states. rev-vdW-DF2's also tested for a magnet, and the other methods have spin only where it found one. In a bond or a structure the slab's atoms are marked (s) and the layer's (l), and z is from the slab's highest atom under the layer alone. Atoms count as bonded within 1.22 times the sum of their covalent radii plus 0.1 Å, and hollows of different stacking aren't told apart. Wavenumbers are with the slab held still, so by the reduced mass the stretch of a bond to one of its atoms is too low, by up to about half where that atom is much the lighter. The layer is held still too, so the stretch of a heavy atom's bond to one of its light atoms can be several times too low. The layer serves as the surface. Its atoms stay near their places in the lowest arrangement found in which all touch the slab, and none of the slab's moves by over about 1.8 Å. Each energy is taken against that layer alone. Whatever the equation names is added to the whole layer. Whether such a layer would form, or last at a process's temperature, isn't tested here. Each reactant and product is at its lowest found, in a cell of its own with the whole layer.", "the_layer_alone_in_rev-vdW-DF2": {"copies_by_their_bonds": {"Al to 4 Al and 1 Ru": 12, "Al to 4 Al": 6, "no bond to the slab": 6}, "contacts_of_bonding_length_between_copies": {"Al–Al": 60}}, "search": "The learned potential PET-MAD began 18 scans and 40 guesses with the bonds half made, and refined the lowest. DFT tried 3 of its lowest paths, and a lower one may exist. Moves between sites are taken to be faster than the step.", "known_errors": ["Against 15 barriers of small molecules on Ru, Rh, Ir and NiAl, derived from measurements (three are those of functionals that match molecular beams, one of them RPBE), the mean absolute error was 0.41 eV (46% of the mean size) in rev-vdW-DF2, 0.50 (55%) in r²SCAN+rVV10, 0.35 (39%) in optB88-vdW and 0.16 (18%) in RPBE. On average rev-vdW-DF2 put the 7 from the gas 0.56 eV (77%) too low, the 5 splittings on the surface 0.29 eV (31%) too low and the 3 recombinations 0.28 eV (22%) too high. In rev-vdW-DF2, 29 differences between them of over 0.2 eV (0.87 on average) were 58% off, and 86% had the right sign. So rev-vdW-DF2 missed our pass mark (0.2 eV and 25%, with differences under 50% off and 85% right in sign). RPBE met it. Trends between faces are barely tested. No measured case had a halogen, a precursor or a large ligand, or was on Mo or a silicide.", "In all 26 whole reactions that were checked against tabulated enthalpies (of metal halides, carbonyls and RuO₄), all four methods put the way from the gaseous precursor to the film too far uphill, by a mean 1.6 to 1.9 eV a molecule (47% to 57% of the mean size). Their spread doesn't show this error, and how it's shared among the steps is unknown.", "That check is of clean faces. Among spectators only two values were checked, water's binding among O on Ru and CO's barrier to burning among O on Rh (with 0.44 of a layer, against the measured 0.5), and the mean absolute error was 0.18 eV (20% of the mean size) in rev-vdW-DF2, 0.33 (37%) in r²SCAN+rVV10, 0.18 (21%) in optB88-vdW and 0.27 (30%) in RPBE. These are too few for a pass.", "A lower arrangement may exist. A fragment that is no step's reactant has seldom had such a start.", "Of 161 random states and tops on covered faces, a search twice as long from another seed found one lower by over 0.1 eV for 29 (18%), by 1.12 eV at most, and only a higher one for 25. It found one for 1 of the 2 that had none.", "In 14 random cases with no spin in the narrower cells, VASP's r²SCAN+rVV10 gave the saddles' heights over their two ends within 0.008 eV of this program's on average (1.0% of their mean size), and 0.04 eV at worst."], "outcome": "The top is a saddle that was converged on DFT's forces, with a negative curvature along its mode. DFT relaxations from its two sides gave the structures before and after it. Those could stop at 0.05 eV/Å, so either may be a shelf and no true minimum.", "top_above_the_reactants_eV": {"covered": {"rev-vdW-DF2": 0.87, "r²SCAN+rVV10": 0.86, "optB88-vdW": 0.98, "RPBE": 0.83, "range": "0.15 eV, 17% of their mean size (0.12 eV without RPBE)"}, "clean": {"rev-vdW-DF2": 0.8, "r²SCAN+rVV10": 0.93, "optB88-vdW": 0.78, "RPBE": 0.64}}, "top_above_the_free_molecule_eV": {"covered": {"rev-vdW-DF2": -1.49, "r²SCAN+rVV10": -1.73, "optB88-vdW": -1.53, "RPBE": 0.06, "range": "1.79 eV, 149% of their mean size (0.24 eV without RPBE)", "signs": "differ, but only by RPBE's"}, "clean": {"rev-vdW-DF2": -2.16, "r²SCAN+rVV10": -2.19, "optB88-vdW": -2.27, "RPBE": -0.51}}, "rise_of_the_top_from_the_clean_face_eV": {"rev-vdW-DF2": 0.67, "r²SCAN+rVV10": 0.46, "optB88-vdW": 0.74, "RPBE": 0.57, "range": "0.28 eV, 46% of their mean size (0.28 eV without RPBE)", "signs": "agree"}, "rates": {"about": "By transition-state theory, at kT/h over the highest in free energy of the top and the two sides, with no tunnelling, diffusion or count of equivalent paths. Where two fragments meet, a constant is per site, and is to be multiplied by both coverages. The adsorbate's atoms vibrate harmonically on a rigid slab, with imaginary modes and those under 50 cm⁻¹ raised to that, which understates the entropy of what is loosely bound. They leave out the layer's own vibrations and the entropy of its arrangements. The products apart have no energy here, so no rise to them is counted.", "°C": [200, 300, 400], "forward": {"rev-vdW-DF2_zero_point_change_to_the_top_eV": -0.05, "rev-vdW-DF2_prefactor_over_the_top_at_300_°C_per_s": "1.6e+13", "log10_rate_constant_per_s": {"rev-vdW-DF2": [4.4, 6.0, 7.1], "r²SCAN+rVV10": [4.6, 6.1, 7.2], "optB88-vdW": [3.2, 5.0, 6.3], "RPBE": [4.8, 6.3, 7.4], "range": [1.6, 1.3, 1.1], "range_without_RPBE": [1.4, 1.1, 0.9]}}, "from_the_gas": {"about": "Of an ideal gas that is trapped at every collision, and then either leaves or takes this step, on 15 sites a nm².", "collisions_per_site_and_s_at_10_Pa": [6400.0, 5800.0, 5400.0], "log10_chance_per_collision": {"rev-vdW-DF2": [0.0, 0.0, 0.0], "r²SCAN+rVV10": [0.0, 0.0, 0.0], "optB88-vdW": [0.0, 0.0, 0.0], "RPBE": [-6.7, -6.5, -6.3], "range": [6.7, 6.5, 6.3], "range_without_RPBE": [0.0, 0.0, 0.0]}}}, "in_rev-vdW-DF2": {"apart": {"Al(N(CH3)2)3*": "Al to 3 Al; N to 1 Al (×2)"}, "along_the_path": {"before": {"eV_against_the_top_on_the_structures_mesh": -0.68, "parting_Al1–N15_Å": 2.02, "bonded": "Al to 2 Al; N to 1 Al (×2)"}, "top": {"eV_against_the_top_on_the_structures_mesh": 0.0, "parting_Al1–N15_Å": 3.39, "bonded": "Al to 3 Al; N to 1 Al (×2)"}, "after": {"eV_against_the_top_on_the_structures_mesh": -0.39, "parting_Al1–N15_Å": 4.71, "bonded": "Al to 5 Al; N to 1 Al (×2)"}}, "at_the_top": {"bonds_to_the_slab_Å": {"Al1–Al(l)": [2.65, 2.99, 3.05], "N15–Al(l)": [1.84], "N24–Al(l)": [2.04]}, "own_bonds_Å": {"Al1–N6": 1.82, "C2–N6": 1.45, "N6–C7": 1.45, "C11–N15": 1.46, "N15–C16": 1.46, "Al1–N24": 2.0, "C20–N24": 1.49, "N24–C25": 1.49}, "bader_charge_e": -1.06, "bader_charges_e": {"Al1": 1.45, "C2": 0.36, "N6": -1.39, "C7": 0.34, "C11": 0.34, "N15": -1.39, "C16": 0.34, "C20": 0.27, "N24": -1.49, "C25": 0.27}, "work_function_eV": {"the_layer_alone": 4.27, "with_it": 3.81}, "wavenumbers_cm-1": "53i 42 63 76 82 87 95 109 125 145 157 176 184 201 219 230 235 239 254 256 268 275 303 314 353 376 468 476 500 601 860 935 964 994 1043 1045 1067 1071 1074 1078 1110 1117 1130 1134 1144 1189 1225 1242 1378 1384 1387 1401 1404 1406 1409 1413 1416 1418 1428 1429 1437 1440 1444 1450 1457 1464 2845 2848 2849 2855 2873 2883 2886 2895 2899 2902 2948 2960 2966 2973 2975 3000 3011 3031", "structure_Å": "Al1 0.00 0.00 4.18; C2 -0.40 0.35 7.08; H3 0.32 -0.02 7.84; H4 -0.13 1.39 6.86; H5 -1.40 0.35 7.56; N6 -0.37 -0.48 5.89; C7 -0.58 -1.87 6.27; H8 -0.52 -2.53 5.39; H9 -1.57 -2.02 6.74; H10 0.19 -2.22 6.99; C11 3.46 1.64 5.89; H12 2.69 1.73 6.68; H13 3.42 2.55 5.27; H14 4.44 1.63 6.40; N15 3.24 0.44 5.09; C16 3.31 -0.75 5.93; H17 3.15 -1.66 5.33; H18 4.29 -0.84 6.43; H19 2.52 -0.73 6.71; C20 0.45 2.86 4.55; H21 0.14 3.90 4.35; H22 1.43 2.69 4.08; H23 0.56 2.74 5.64; N24 -0.55 1.91 3.99; C25 -1.86 2.19 4.65; H26 -2.63 1.48 4.29; H27 -1.79 2.09 5.74; H28 -2.19 3.21 4.41; Al(l) -0.92 -1.75 1.86; Al(l) 1.45 0.39 1.59; Al(l) 1.45 -1.91 3.06; Al(l) 3.64 0.41 3.29; Al(l) -0.65 2.21 1.98"}}, "doubts": ["Some of these results are doubtful; see the notes after them."], "notes_on_the_results": {"doubts": ["Al(N(CH3)2)3* moves an atom of the slab or the layer by 1.05 Å, so it doesn't simply lie on the face as that was cut.", "The layer itself may not last. In rev-vdW-DF2 a structure of it in which a copy rose out of contact with the slab lay 0.27 eV lower, and was set aside."]}, "run_times": ["a search for a fragment's layers with the learned potential PET-MAD (162 atoms): 1,801 s on 16 vCPUs (AMD EPYC).", "anneals by molecular dynamics, and relaxations with a learned potential, and not DFT (150 atoms): 136 s on one shared H100.", "relaxations with a learned potential, and not DFT (150 atoms): 1 s on one shared H100.", "rev-vdW-DF2 relaxation of a slab in our DFT code, 4 runs (150 atoms): 68 to 233 s each on 16 vCPUs (AMD EPYC, Intel Xeon).", "rev-vdW-DF2 single point on a slab in our DFT code, with a search for lower electronic states, 4 runs (150 to 178 atoms): 82 to 634 s each on 16 vCPUs (AMD EPYC, Intel Xeon).", "a search for a fragment's poses with the learned potential PET-MAD (178 atoms): 3,875 s on 16 vCPUs (Intel Xeon).", "a search for a step's saddles with the learned potential PET-MAD (178 atoms): 1,660 s on 16 vCPUs (AMD EPYC).", "rev-vdW-DF2 search for a saddle and its ends in our DFT code, with the learned potential PET-MAD choosing the steps (178 atoms): 6,398 s on 16 vCPUs (Intel Xeon).", "r²SCAN+rVV10 single point on a slab in our DFT code, with a search for lower electronic states, 2 runs (150 to 178 atoms): 655 to 863 s each on 16 vCPUs (Intel Xeon).", "optB88-vdW single point on a slab in our DFT code, with a search for lower electronic states, 2 runs (150 to 178 atoms): 132 to 151 s each on 16 vCPUs (AMD EPYC, Intel Xeon).", "RPBE single point on a slab in our DFT code, with a search for lower electronic states, 2 runs (150 to 178 atoms): 90 to 145 s each on 16 vCPUs (Intel Xeon).", "rev-vdW-DF2 force constants of an adsorbate by finite differences in our DFT code, 5 runs (178 atoms): 1,396 to 1,958 s each on 16 vCPUs (AMD EPYC, Intel Xeon)."]}